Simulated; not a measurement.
{"formula": "Zr3Zn2", "space_group": "P4/mmm", "property": "orbital make-up of the electronic states", "method": {"name": "r²SCAN, with Löwdin's projections of the states", "program": "our DFT code", "known_error": "In our tests on 61 crystals, our DFT code and VASP agreed within 0.05 eV on a centre and 1 point on a share nine times in ten, but another choice of orbitals often changes a share by 10 to 60% of itself, and typically moves a centre by 0.1 eV, or by 0.3 for an early metal's d and 0.7 for a metal's p."}, "notes": ["Our DFT code projects the states on free atoms' orbitals, made orthogonal by Löwdin's method, and our own script averages over energy, so counts and shares are approximate.", "A shell's centre is the mean energy of the middle 80% of its filled states, over all its element's atoms, and its marks are the means around their 10% and 90% points. Its count includes its share of the bonds, so a formally empty shell has one too.", "In our tests against measurement (in arXiv:1505.05245 and arXiv:2007.11150), r²SCAN put the d states of Zn and Cd 1.6 to 3.2 eV too high.", "Energies are from the Fermi level, and states are counted down to −17 eV. A shell may have gaps between its marks, so its centre is a mean and needn't be a level. Weight in a distant band can pull a mark far out, and the centre too.", "Densities of states are of both spins, and are converged to about 5%, except beside narrow peaks and in dips. Those at the Fermi level are averaged over about 0.1 eV, so beside a steep edge they take in its tail.", "The rest of the states lies in shells that aren't named, such as most elements' outer s, or in no orbital, as between the atoms. Most metals' empty p shells aren't projected on, so their neighbours' counts and shares take in part of that weight."], "caution": "The crystal's structure or ground state is in some doubt; see the notes after the results.", "values": {"filled_shells": {"Zr 4d": {"electrons_per_atom": 3.4, "centre_eV": -1.57, "lower_mark_eV": -4.3, "upper_mark_eV": -0.4}, "Zn 3d": {"electrons_per_atom": 9.9, "centre_eV": -7.31, "lower_mark_eV": -7.5, "upper_mark_eV": -7.1}}, "states_at_the_fermi_level_per_eV_per_atom": 0.55, "mean_states_per_eV_per_atom_in_ranges_from_the_fermi_level": {"−1.5 to 0 eV": 0.87, "−0.3 to 0 eV": 0.58, "0 to 0.3 eV": 0.59, "0 to 1.5 eV": 0.85}, "shares_at_the_fermi_level_percent": {"Zr 4d": 77, "Zn 3d": 1, "the rest": 22}, "states_at_the_fermi_level_per_eV_per_atom_of_its_element": {"Zr 4d": 0.71, "Zn 3d": 0.008}}, "structure": {"cell": {"a": 3.304, "c": 17.812}, "sites": [["Zr", "1a", 0, 0, 0], ["Zr", "1d", 0.5, 0.5, 0.5], ["Zr", "2g", 0, 0, 0.1888], ["Zr", "2g", 0, 0, 0.3798], ["Zn", "2h", 0.5, 0.5, 0.0941], ["Zn", "2h", 0.5, 0.5, 0.2833]], "relaxed_in": "r²SCAN", "starting_structure": "a calculated one from the Alexandria database"}, "ground_state": {"method": "r²SCAN", "program": "our DFT code", "energy_above_hull_meV_per_atom": 14, "magnetic_order": "none"}, "notes_on_the_results": {"notes": ["Within 1.5 eV of the Fermi level the density of states, per eV and atom and averaged over about 0.1 eV, is highest (1.27) at −0.65 eV. It stays above half of that from −2.48 to −0.23 eV, which reaches beyond those 1.5 eV. Within 1.5 eV of the Fermi level it is lowest (0.52) at −0.05 eV.", "The remaining notes are on the crystal's structure and ground state.", "Learned potentials relaxed some other structures of this formula and put them higher, and DFT didn't calculate them, so one may still be lower."]}, "run_times": {"this_property": ["Our DFT code, r²SCAN single point with density of states (10 atoms, 363 k-points, 1,600-point k-mesh for the density of states): 21 s on 16 vCPUs (AMD EPYC)."]}}